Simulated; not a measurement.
{"formula": "SmRh2", "space_group": "Fd-3m", "property": "relaxed structure and ground state", "method": {"name": "r²SCANh", "program": "our DFT code", "in_general": "The crystal is relaxed with density functional theory in our DFT code, a plane-wave PAW code, using r²SCANh, a hybrid of r²SCAN with a tenth of exact exchange, with spin. DFT starts from a learned potential's guess (PET-MAD or PET-OMat) where that lies near the starting structure, and from the starting structure too where the guess goes far. A few collinear magnetic orders are tried wherever a moment survives, and the relaxation keeps the starting symmetry unless such an order lowers it. All this is at 0 K, for perfectly ordered crystals, without zero-point energy, spin–orbit coupling, a Hubbard U or long-range dispersion forces. Here r²SCAN relaxes each crystal first and searches its magnetic orders. r²SCANh then relaxes it again on a coarser k-mesh, and its energy is corrected to the usual mesh by the change that r²SCAN shows between the two. That leaves an error of about 2 meV per atom in an insulator, and up to 20 in a metal. Where both functionals give a crystal no moments and a gap of over 0.15 eV, and r²SCAN shows that the coarser mesh displaces its structure, that is corrected in the same way.", "caveats": ["Holding 4f in the core can leave false steps in formation energy against La and Lu, which keep it in the valence. We haven't measured them in r²SCANh. A frozen 4f shell overstates the lanthanides' contraction. In our r²SCAN tests against measured cells, insulators' volumes were typically 2% too large with Pr or Nd and 1 to 2% too small with Dy to Tm, against 0.5% too large with Y, La or Lu.", "Our PAW files hold the 4f electrons of Sm in the core, as those of a trivalent ion, so its 4f moments and levels are left out unless a method treats that shell by name."]}, "notes": ["Sm is calculated as trivalent, with its 4f electrons held in the core, so their moment and levels are left out. Its PAW file is pslibrary's, regenerated by Quantum ESPRESSO 7.5's atomic code with an added f projector that was set by agreement with VASP.", "Holding 4f in the core can leave false steps in formation energy against La and Lu, which keep it in the valence. We haven't measured them in r²SCANh. A frozen 4f shell overstates the lanthanides' contraction. In our r²SCAN tests against measured cells, insulators' volumes were typically 2% too large with Pr or Nd and 1 to 2% too small with Dy to Tm, against 0.5% too large with Y, La or Lu.", "r²SCANh began from r²SCAN's result, and ran on a coarser k-mesh. Its energy is corrected to the usual mesh by the change that r²SCAN shows between the two, which in a metal leaves it uncertain by 5 to 20 meV per atom."], "values": {"volume_Å3_per_atom": 17.8, "density_g_per_cm3": 11.07, "band_gap_eV": 0.0, "magnetic_order_without_4f_moments": "none"}, "structure": {"origin_choice": 2, "cell": {"a": 7.532}, "sites": [["Sm", "8a", 0.125, 0.125, 0.125], ["Rh", "16d", 0.5, 0.5, 0.5]], "relaxed_in": "r²SCANh", "starting_structure": "a measured one from the Crystallography Open Database", "before_relaxation": {"space_group": "Fd-3m", "origin_choice": 2, "cell": {"a": 7.54}, "sites": [["Sm", "8a", 0.125, 0.125, 0.125], ["Rh", "16d", 0.5, 0.5, 0.5]]}}, "measured": ["Measured at an unlisted temperature: a = 7.540 Å (Zeitschrift für Metallkunde 64, 197, 1973; COD 1538084). The relaxed volume is 0.3% smaller."], "notes_on_the_results": {"notes": ["Relaxed SmRh₂: space group Fd-3m, 6 atoms in the primitive cell, 17.80 Å³ per atom, 11.07 g/cm³", "Neighbours: Sm has 12 Rh at 3.12 Å and 4 Sm at 3.26 Å. Rh has 6 Rh at 2.66 Å and 6 Sm at 3.12 Å [icosahedron].", "Formation energy: −0.826 eV per atom, from rhombohedral Sm (space group R-3m) and fcc Rh (space group Fm-3m).", "Magnetism: no moments. Sm's 4f moment is left out, since its 4f electrons are held in the core. No lower state with moments came from a search in r²SCAN, or from a start with high spins in r²SCANh.", "r²SCAN had relaxed the crystal to 17.96 Å³ per atom.", "Band gap (r²SCANh): none, so it is a metal."]}, "run_times": {"this_calculation": ["The learned potential PET-OMat, first guess at the structure, which DFT may not use (6 atoms): 7 s on 4 vCPUs (AMD EPYC).", "Our DFT code, r²SCAN single point, 7 runs (6 atoms): from 4 s (7×7×7 k-mesh, light settings) to 7 s (1,024 k-points) on 4 vCPUs (AMD EPYC), summing to 39 s.", "Our DFT code, r²SCAN relaxation (6 atoms, 7×7×7 k-mesh, 5 steps): 8 s on 4 vCPUs (AMD EPYC).", "Our DFT code, r²SCANh single point, 3 runs (6 atoms, 5×5×5 k-mesh): from 20 s to 52 s (spin-polarised) on 16 vCPUs (AMD EPYC), summing to 2.0 min.", "Our DFT code, r²SCANh relaxation (6 atoms, 5×5×5 k-mesh, 4 steps): 84 s on 16 vCPUs (AMD EPYC).", "Together these used 59 vCPU-minutes."]}}